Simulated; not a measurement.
{"formula": "BaLaON", "space_group": "Pca2_1", "property": "Pockels effect", "method": {"name": "r²SCAN perturbation theory for χ⁽²⁾, the Raman tensors, the Born charges and the vibrations at Γ, in a clamped cell at 0 K and at low optical frequency", "program": "The DFT code, with our own scripts for combining those by Veithen, Gonze and Ghosez's formula", "known_error": "In our tests on three crystals whose gaps in r²SCAN are under 1.5 eV, CdSe's r was 0.9 times the measured one, GaAs's 1.4 times, and CuCl's had the wrong sign."}, "notes": ["r is in Voigt's notation, with x, y and z along a, b and c. Symmetry gives the entries that aren't listed, and all change sign in the inverted crystal.", "Each largest value is over all polarisations of the light and directions of the field. The field's sense, which isn't given, is the one that makes r positive, and its parts' signs follow that.", "A field E changes the refractive index n by −n³rE/2.", "The remaining notes are on the crystal's structure and ground state.", "The gap in r²SCAN is typically 20 to 30% too narrow, by our tests."], "structure": {"cell": {"a": 7.524, "b": 8.709, "c": 5.713}, "sites": [["Ba", "4a", 0.084, 0.1315, 0], ["La", "4a", 0.0858, 0.6177, -0.0078], ["O", "4a", 0.068, 0.1403, 0.5288], ["N", "4a", 0.095, 0.6073, 0.5669]], "relaxed_in": "r²SCAN", "starting_structure": "a calculated one from the Open Quantum Materials Database"}, "values": {"largest_r_pm_per_V": 8.26, "largest_n3r_pm_per_V": 92.3, "largest_n3r_over_the_permittivity_along_the_field_pm_per_V": 4.36, "of_the_largest_r": {"light_polarised": "along c", "field": "along c", "electrons_part_pm_per_V": 2.89, "ions_part_pm_per_V": 5.37, "clamped_permittivity_along_the_field": 21.5, "vibrations_that_give_most": [{"frequency_cm-1": 260, "part_pm_per_V": 2.39, "kinetic_energy": "57% on N and 35% on O"}, {"frequency_cm-1": 270, "part_pm_per_V": 2.01, "kinetic_energy": "79% on N and 16% on O"}]}, "of_the_largest_n3r_over_the_permittivity": {"light_polarised": "at θ = 14° from z and φ = 0° from x", "field": "at θ = 42° from z and φ = 180° from x", "refractive_index": 2.236, "r_pm_per_V": 6.95, "electrons_part_pm_per_V": 2.59, "ions_part_pm_per_V": 4.36, "clamped_permittivity_along_the_field": 17.8, "vibrations_that_give_most": [{"frequency_cm-1": 260, "part_pm_per_V": 1.61, "kinetic_energy": "57% on N and 35% on O"}, {"frequency_cm-1": 270, "part_pm_per_V": 1.26, "kinetic_energy": "79% on N and 16% on O"}]}, "r_pm_per_V": {"r33": 8.26, "r13": -8.05, "r23": -5.53, "r51": -4.8, "r42": -3.08}, "electrons_parts_pm_per_V": {"r33": 2.89, "r13": -2.07, "r23": -1.85, "r51": -2.1, "r42": -1.76}, "ions_parts_pm_per_V": {"r33": 5.37, "r13": -5.99, "r23": -3.68, "r51": -2.7, "r42": -1.31}, "refractive_indices_for_light_polarised": {"along a": 2.249, "along b": 2.185, "along c": 2.235}}, "ground_state": {"method": "r²SCAN", "program": "dft", "energy_above_hull_meV_per_atom": 52, "magnetic_order": "none"}, "notes_on_the_results": {"notes": ["The electrons' response keeps r²SCAN's own gap, which is about 1.4 eV on its k-mesh, though a mesh can miss the band edges. The cell is clamped, as above its acoustic resonances, so the part that a piezoelectric strain adds is left out.", "The product n³r is largest for about the same light and field as r."]}, "run_times": {"this_property": ["r²SCAN DFPT Raman tensors and χ⁽²⁾ with their ground state (16 atoms, 36 k-points, 175-point k-mesh for the density and further k-points of its own for the field's response): 3.5 min on 16 vCPUs (AMD EPYC).", "r²SCAN DFPT Γ-point phonons, permittivity and Born charges with their ground state (16 atoms, 60 k-points, further k-points of its own for the field's response): 1.8 min on 16 vCPUs (AMD EPYC).", "Together these used 84 vCPU-minutes."]}}